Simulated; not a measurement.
{"formula": "Sr3Ru4Ga4", "space_group": "I-43m", "property": "surface energy and work function", "of": {"face": "(1 1 0)", "termination": "half a plane of Sr, with Ga at 0.60 Å beneath it as cut"}, "method": {"name": "r²SCAN on a slab", "program": "dft", "known_error": "In our r²SCAN tests, work functions were 0.2 eV too low on average and up to 0.7 (37 faces of 16 crystals), and five elements' mean surface energies within 21% of measurement; compounds' are untested."}, "notes": ["The surface stress is rough: in our test on one face of a metal, it went from 0.8 to 1.9 N/m with the mesh and the thickness.", "The cut leaves half of one plane on each side, and a face that ends in a whole plane can have very different values.", "The cut breaks 23.4 Sr–Ga (3.20 to 3.68 Å), 9.4 Sr–Ru (3.23 Å), 9.4 Sr–Sr (3.89 Å) and 4.7 Ru–Ga (2.48 Å) bonds per nm², for the two new faces together.", "The slab is bare and stoichiometric. A learned potential (PET-OMat) chose its cut and starting positions, from which r²SCAN relaxed it. A reconstruction may have been missed, and no other thickness was tried."], "structure": {"cell": {"a": 7.773}, "sites": [["Sr", "6b", 0, 0.5, 0.5], ["Ru", "8c", 0.12, 0.12, 0.12], ["Ga", "8c", 0.3044, 0.3044, 0.3044]], "relaxed_in": "r²SCAN", "starting_structure": "a calculated one from the Open Quantum Materials Database", "slab": {"atoms": 44, "thickness_A": 11.0, "surface_cell": {"a": 7.77, "b": 10.99, "gamma": 90.0}}}, "values": {"surface_energy_J_per_m2": 1.22, "work_function_eV": 2.66, "tensile_surface_stress_averaged_over_directions_N_per_m": 0.9, "outer_atoms_move_out_from_slab_middle_A": {"Sr": -0.21}}, "ground_state": {"method": "r²SCAN", "program": "dft", "energy_above_hull_meV_per_atom": 6, "magnetic_order": "none"}, "notes_on_the_results": {"notes": ["Another cut of this face gives 1.25 J/m², as the mean of its two sides."]}, "run_times": {"this_property": ["The learned potential PET-OMat, first guess at the structure, which DFT may not use (11 atoms): 12 s on 4 vCPUs (AMD EPYC).", "The learned potential PET-OMat, screening and relaxations of candidate slabs, 3 runs (at most 112 atoms): from 61 s (1 face) to 3.5 min (8 faces) on 16 vCPUs (Intel Xeon), summing to 5.9 min.", "r²SCAN relaxation in a fixed cell, 5 runs (cell with vacuum): from 30 s (33 atoms, 25 k-points, 5 steps) to 6.1 min (88 atoms, 12 k-points, 7 steps) on 16 vCPUs (AMD EPYC), summing to 10 min.", "r²SCAN single point, 8 runs: from 28 s (33 atoms, 49 k-points, cell with vacuum) to 4.9 min (88 atoms, 25 k-points, cell with vacuum) on 16 vCPUs, summing to 13 min.", "r²SCAN single point, 2 runs (11 atoms): 2.2 min (833 k-points) and 2.4 min (972 k-points) on 4 vCPUs (AMD EPYC).", "Together these used 8.1 vCPU-hours.", "These runs were for 5 cuts of its faces together."]}}